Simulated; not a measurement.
{"formula": "CuGaTeSe", "space_group": "I2_12_12_1", "property": "band gap", "method": {"name": "HSE06, without phonons or spin–orbit coupling, but for the values that name the coupling", "program": "dft", "known_error": "In our tests on 80 compounds of Cu or Ag, HSE06 missed the measured gap by 0.35 eV on average, and was usually too narrow."}, "notes": ["The change that spin–orbit coupling makes to the gap is from HSE06 made self-consistent with it."], "structure": {"cell": {"a": 5.789, "b": 5.816, "c": 11.484}, "sites": [["Cu", "4c", 0, 0.25, 0.1121], ["Ga", "4c", 0, 0.25, 0.6184], ["Te", "4a", 0.7656, 0, 0.25], ["Se", "4b", 0.25, 0.0001, 0]], "relaxed_in": "r²SCAN+rVV10", "starting_structure": "a calculated one from the Materials Project"}, "values": {"band_gap_eV": 1.23, "gap_type": "direct", "valence_top_at": "Γ", "conduction_bottom_at": "Γ", "least_direct_gap_eV": 1.23, "band_gap_with_spin_orbit_eV": 1.05, "least_direct_gap_with_spin_orbit_eV": 1.05}, "measured": ["Measured on CuGaSeTe (I-42d): band gap 1.4 eV (film, optical transmittance and reflectance).", "Measured on CuGaSeTe (I-42d): band gap 1.5 eV (film, optical transmittance and reflectance)."], "ground_state": {"method": "r²SCAN+rVV10", "program": "dft", "energy_above_hull_meV_per_atom": 24, "band_gap_eV": 0.56, "band_gap_with_spin_orbit_eV": 0.44, "magnetic_order": "none"}, "run_times": {"this_property": ["HSE06 single point with band energies (8 atoms, 75 k-points, bands at 1 k-point): 29 s on 16 vCPUs (AMD EPYC).", "HSE06 single point (8 atoms, 16 k-points): 10 s on 16 vCPUs (AMD EPYC).", "HSE06+SOC single point (8 atoms, 16 k-points): 39 s on 16 vCPUs (AMD EPYC).", "Together these used 21 vCPU-minutes."]}}